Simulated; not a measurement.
{"property": "hyperfine couplings of a paramagnetic defect, as ESR and ENDOR would see them", "host": "silicon", "formula": "Si", "defect": "a vacancy of Si next to an interstitial F", "symbol": "v_Si–F_i", "charge": -1, "spin_S": "1", "method": "Every coupling is calculated by DFT, and not measured, in the plane-wave PAW program VASP 6.6.1 (a patched build), with the tensors as in Szász, Hornos, Marsman and Gali (Phys. Rev. B 88, 075202). Each is under its method's name: the screened hybrid HSE06; DD-PBE0, an unscreened hybrid with a share of 1/ε∞ = 0.089 of exact exchange (with ε∞ from HSE06 in our DFT code); the meta-GGA r²SCAN; or the GGA PBEsol. With less exact exchange a trapped carrier tends to spread further. The cell has 216 sites, on r²SCAN's lattice from our DFT code, with the Γ point alone, a cutoff of 400 eV and the PAW files F and Si_GW. The starting structure and the spin came from an earlier search over sites, shapes and spins, in r²SCAN and HSE06 in our DFT code. HSE06 relaxed it at that spin, aiming at forces under 0.05 eV/Å. Each method was then made self-consistent at that one structure and spin, from HSE06's orbitals. To show the one k-point's error, which is probably smaller in the hybrids, PBEsol was also run on a 2×2×2 Monkhorst–Pack mesh. The contact term includes VASP's perturbative term for the core's polarisation at F, which VASP finds with a GGA's potential in every method. It leaves out the frozen core's polarisation at Si. The calculation is scalar-relativistic, with no spin–orbit coupling, and so has no g shift and no orbital term. It has no vibrations either. Nuclear spins, moments and abundances are from EasySpin's table, after Stone (IAEA INDC(NDS)-0658 and 0650).", "lab_check": "For nuclei other than transition-metal guests' own, the method passed its check against 73 measured couplings of 45 centres: HSE06's median error in a coupling's size was 7%, with 65 within 30%. DD-PBE0's was 7%, r²SCAN's 10% and PBEsol's 19%. HSE06's median error in 16 measured quadrupole couplings' sizes was 8%, and 58 of 71 centres had the point group of their source's model. Signs weren't checked, and many of the measured values were read from abstracts or from others' tables. Another 8 measured centres have no finished calculation.", "known_error": "In tests in HSE06 on a few centres, the largest coupling of the atom with the most spin changed by up to 7% in a cell twice as large (5 centres, in SiC, AlN, Si₃N₄ and HfO₂), by up to 3% with a higher cutoff and finer grids (9 centres), and by under 1% when relaxed further (10). In the first two of those tests, weaker couplings changed by up to 11% and 6%. All of those were at the Γ point. For five more centres in smaller cells of InGaZnO₄, In₂O₃ and ZnO, three of them at a mean-value point, the higher cutoff and finer grids changed none by over 4%. In narrower gaps the spin reaches further, and the errors are larger: for Se⁺ in Si, in PBEsol, 512 sites on a mesh changed the nearest Si's coupling by about 20%, and a weaker one by over a factor of two. Each PAW file was tested on a few small radicals or free ions, against all-electron X2C in PySCF in the same functional, with the coupling's operator by our own code. Each isotope below has VASP's error in a for the worst test with s-like spin, and for the worst with pure p or d spin, whose a comes from polarisation alone, where there was such a test. Those errors are percentages of the all-electron HSE06 value, and a positive one lies on the side away from zero. With p or d spin, much of r²SCAN's and PBEsol's difference from HSE06 in a is this error in the core's treatment, so b and the atoms' spins compare the functionals more fairly. The field gradients weren't tested in that way. Quadrupole couplings of B, Zn, Ga, Ge and In may be somewhat off. Searching 61 defects again, with three times the random moves, found a lower state at 7 of their 183 stable charges (4%).", "definitions": "Couplings are for H = S·A·I, with the state's whole spin S, and include the sign of the isotope's magnetic moment. The isotropic part a is the contact term. The axial part b is half of the dipolar principal value of largest size, so an axial tensor has a + 2b along its axis and a − b across it. At g = 2, 28.0 MHz splits a line by 1 mT. Vzz is the electric field gradient's principal value of largest size, and η is |Vxx − Vyy|/|Vzz|. In the methods other than HSE06, b and Vzz are from the principal values whose axes lie nearest to HSE06's. An atom's spin is the net spin, in electrons, of all the space that is nearer to it than to any other atom, so a vacancy's is shared among its neighbours. The parts by angular momentum are those within its PAW sphere, which misses much of a diffuse orbital and can take in some of a neighbour's. Places are in Å from the defect's middle. They and the axes are in the Cartesian frame of the primitive cell below. A small v is a vacancy.", "notes": ["Another state, with S = 0, was relaxed too, and in HSE06 lies 0.16 eV above this one."], "structure_in_HSE06": {"in_words": "One F lies between the sites, with 1 Si at 1.63 Å. A 4-fold site of Si is empty, 1.04 Å from the F.", "atoms_as_element_x_y_z_spin": ["F 0.30 0.30 0.30 0.07", "Si 1.24 1.24 1.24 0.00", "Si 0.93 -1.65 -1.64 0.38", "Si -1.64 -1.65 0.94 0.38", "Si -1.65 0.93 -1.64 0.38", "Si 2.49 2.48 -0.29 0.00", "Si -0.29 2.49 2.49 0.00", "Si 2.49 -0.29 2.49 0.00"]}, "spin_on_all_atoms_by_element": {"HSE06": {"F": 0.07, "Si": 1.94}, "DD-PBE0": {"F": 0.06, "Si": 1.94}, "r²SCAN": {"F": 0.06, "Si": 1.94}, "PBEsol": {"F": 0.05, "Si": 1.96}, "PBEsol on the mesh": {"F": 0.06, "Si": 1.94}}, "isotopes": {"¹⁹F": {"I": "1/2", "γ/2π_MHz/T": 40.078, "natural_abundance_percent": 100.0, "tests_on_radicals": {"with s-like spin": {"all_electron_a_in_HSE06_MHz": 999, "VASP's_error_percent": {"HSE06": -1, "r²SCAN": 7, "PBEsol": 0}}, "with pure p spin": {"all_electron_a_in_HSE06_MHz": 153, "VASP's_error_percent": {"HSE06": 32, "r²SCAN": 205, "PBEsol": 59}}, "VASP's_error_in_b_in_HSE06_percent": 1}}, "²⁹Si": {"I": "1/2", "γ/2π_MHz/T": -8.465, "natural_abundance_percent": 4.6832, "tests_on_radicals": {"with s-like spin": {"all_electron_a_in_HSE06_MHz": -416, "VASP's_error_percent": {"HSE06": 1, "r²SCAN": -5, "PBEsol": 2}}, "with pure p spin": {"all_electron_a_in_HSE06_MHz": -145, "VASP's_error_percent": {"HSE06": 3, "r²SCAN": -15, "PBEsol": 8}}, "VASP's_error_in_b_in_HSE06_percent": -1}}}, "about_the_shells": "No symmetry was imposed on the runs. The approximate point group has those of the crystal's operations that keep the nearby atoms within 0.07 Å (0.2 Å in a flexible network, if its bonds match), and the main spins and their couplings within 15%, in HSE06 or on a mesh if one was run. Spins and tensors are averaged over it, since the supercell and its k-point often have less symmetry than the defect. Where they split like nuclei by more than that, the group found is too low. A shell is the nuclei of one element that lie about as far from the defect's middle and whose principal values match within about 5% of the largest, by symmetry or by chance. Its values are their mean, and its place, neighbours and axis are those of one of them. Only the defect's own atoms, those with the most spin and the most strongly coupled are given, and none that lies nearly as close to the defect's image in the next cell. The values are for one frozen structure, whose spin can be gathered on fewer atoms than ESR finds. A real centre that hops or tunnels between like distortions shows their average, and one on another of the host's sites may differ.", "approximate_point_group": "C3v", "shells": [{"nucleus": "¹⁹F", "count": 1, "role": "the defect's own", "caution": "Some of these results are doubtful; see the notes after them.", "place_Å": "0.30 0.30 0.30", "from_the_nearest_atom_with_the_most_spin_Å": 2.82, "neighbours": "1 Si at 1.63 Å", "spin_on_each_atom": {"HSE06": 0.066, "DD-PBE0": 0.059, "r²SCAN": 0.063, "PBEsol": 0.046, "PBEsol on the mesh": 0.06}, "spin_in_its_sphere_in_HSE06": {"p": 0.02}, "isotropic_a_MHz": {"HSE06": -1.88, "DD-PBE0": 0.05, "r²SCAN": 29.2, "PBEsol": -1.3, "PBEsol on the mesh": -0.36}, "core's_part_of_a_in_HSE06_MHz": -17.2, "axial_b_MHz": {"HSE06": -7.22, "DD-PBE0": -6.21, "r²SCAN": -6.39, "PBEsol": -3.67, "PBEsol on the mesh": -8.21}, "principal_values_in_HSE06_MHz": [-16.3, 5.35, 5.35], "axis_of_b_in_HSE06": "0.58 0.58 0.58", "notes_on_the_results": {"caution": ["Between the one k-point and the mesh, PBEsol differs by over a third in this shell's largest hyperfine coupling, so every method is rough there."]}}, {"nucleus": "²⁹Si", "count": 3, "role": "the one with the most spin in HSE06", "place_Å": "0.93 -1.65 -1.64", "neighbours": "3 Si at 2.33 to 2.36 Å", "spin_on_each_atom": {"HSE06": 0.379, "DD-PBE0": 0.344, "r²SCAN": 0.365, "PBEsol": 0.276, "PBEsol on the mesh": 0.313}, "spin_in_its_sphere_in_HSE06": {"s": 0.053, "p": 0.123}, "isotropic_a_MHz": {"HSE06": -237, "DD-PBE0": -213, "r²SCAN": -238, "PBEsol": -179, "PBEsol on the mesh": -195}, "axial_b_MHz": {"HSE06": -19.5, "DD-PBE0": -17.6, "r²SCAN": -18.9, "PBEsol": -13.7, "PBEsol on the mesh": -15.5}, "principal_values_in_HSE06_MHz": [-276, -218, -218], "axis_of_b_in_HSE06": "0.60 -0.57 -0.57"}, {"nucleus": "²⁹Si", "count": 6, "place_Å": "-1.65 3.75 -4.36", "from_the_nearest_atom_with_the_most_spin_Å": 3.91, "neighbours": "4 Si at 2.36 to 2.37 Å", "spin_on_each_atom": {"HSE06": 0.028, "DD-PBE0": 0.027, "r²SCAN": 0.027, "PBEsol": 0.024, "PBEsol on the mesh": 0.03}, "spin_in_its_sphere_in_HSE06": {"s": 0.003, "p": 0.009, "d": 0.001}, "isotropic_a_MHz": {"PBEsol": -9.05, "PBEsol on the mesh": -13.1}, "axial_b_MHz": {"HSE06": -1.63, "DD-PBE0": -1.54, "r²SCAN": -1.58, "PBEsol": -1.26, "PBEsol on the mesh": -1.48}, "principal_values_in_HSE06_MHz": [-16.0, -11.3, -10.9], "axis_of_b_in_HSE06": "0.62 -0.54 0.57"}, {"nucleus": "²⁹Si", "count": 3, "place_Å": "1.05 -4.39 -4.39", "from_the_nearest_atom_with_the_most_spin_Å": 3.89, "neighbours": "4 Si at 2.35 to 2.36 Å", "spin_on_each_atom": {"HSE06": 0.027, "DD-PBE0": 0.028, "r²SCAN": 0.027, "PBEsol": 0.027, "PBEsol on the mesh": 0.028}, "spin_in_its_sphere_in_HSE06": {"s": 0.003, "p": 0.008, "d": 0.001}, "isotropic_a_MHz": {"HSE06": -12.4, "DD-PBE0": -11.9, "PBEsol": -10.3, "PBEsol on the mesh": -11.8}, "axial_b_MHz": {"HSE06": -1.57, "DD-PBE0": -1.55, "r²SCAN": -1.56, "PBEsol": -1.38, "PBEsol on the mesh": -1.5}, "principal_values_in_HSE06_MHz": [-15.5, -11.0, -10.6], "axis_of_b_in_HSE06": "0.67 -0.52 -0.52"}, {"nucleus": "²⁹Si", "count": 6, "caution": "Some of these results are doubtful; see the notes after them.", "place_Å": "2.36 -2.98 -0.32", "from_the_nearest_atom_with_the_most_spin_Å": 2.36, "neighbours": "4 Si at 2.36 to 2.37 Å", "spin_on_each_atom": {"HSE06": 0.038, "DD-PBE0": 0.04, "r²SCAN": 0.036, "PBEsol": 0.039, "PBEsol on the mesh": 0.04}, "spin_in_its_sphere_in_HSE06": {"s": 0.001, "p": 0.007, "d": 0.003}, "isotropic_a_MHz": {"HSE06": -5.23, "DD-PBE0": -4.41, "r²SCAN": -5.51, "PBEsol": -2.95, "PBEsol on the mesh": -8.88}, "axial_b_MHz": {"HSE06": -1.67, "DD-PBE0": -1.71, "r²SCAN": -1.65, "PBEsol": -1.72, "PBEsol on the mesh": -1.45}, "principal_values_in_HSE06_MHz": [-8.56, -3.96, -3.16], "axis_of_b_in_HSE06": "0.61 -0.58 0.54", "notes_on_the_results": {"caution": ["Between the one k-point and the mesh, PBEsol differs by over a third in this shell's largest hyperfine coupling, so every method is rough there."]}}], "zero_field_splitting": {"about": "It's for H = D(Sz² − S(S+1)/3) + E(Sx² − Sy²), and has only the electrons' magnetic dipole interaction, in one spin-polarised determinant. That leaves out spin–orbit coupling, which matters beside heavier atoms, or where two spins share one atom or a diatomic. It isn't corrected for spin contamination, which can change it by tens of per cent. A D or an E under about 150 MHz can be wholly the supercell's, and where E is near D/3, D's sign means little. Unless symmetry makes it zero, a small E beside a large D is rough, and is given only as a bound. It missed its check against 8 measured centres in diamond, SiC and h-BN: HSE06's median error in D's size was 42%, with 6 too large, and PBEsol's was 23%.", "D_MHz": {"HSE06": 764, "DD-PBE0": 655, "r²SCAN": 656, "PBEsol": 456}, "size_of_E_MHz": {"HSE06": 0, "DD-PBE0": 0, "r²SCAN": 0, "PBEsol": 0}, "axis_in_HSE06": "0.58 0.58 0.58"}, "agreement_between_methods": {"about": "Each is against HSE06. The overlap is 1 − Σ|s − s′|/Σ(|s| + |s′|) over all atoms, and is 1 where their spins are the same. The counts and the mean are over the shells above that have a principal value of 5 MHz or more in HSE06, and the mean is of the changes' sizes, in the principal value whose axis lies nearest to that of HSE06's largest.", "DD-PBE0": {"overlap_of_the_atoms'_spins": 0.94, "shells_with_the_same_sign_of_a": "4 of 5", "same_strongest_shell": true, "mean_change_in_the_largest_principal_value_percent": 11}, "r²SCAN": {"overlap_of_the_atoms'_spins": 0.97, "shells_with_the_same_sign_of_a": "4 of 5", "same_strongest_shell": true, "mean_change_in_the_largest_principal_value_percent": 41}, "PBEsol": {"overlap_of_the_atoms'_spins": 0.83, "shells_with_the_same_sign_of_a": "5 of 5", "same_strongest_shell": true, "mean_change_in_the_largest_principal_value_percent": 28}}, "host_crystal": {"space_group": "Fd-3m", "primitive_cell_Å": ["0.0000 2.7221 -2.7221", "-2.7221 -2.7221 0.0000", "0.0000 2.7221 2.7221"], "supercell_matrix": [[-3, -6, -3], [-3, 0, 3], [-3, 0, -3]], "nearest_image_Å": 16.3}, "run_times": ["a rough start in PBEsol or PBEsol+U, an HSE06 relaxation, and the couplings in HSE06 and then in the three other methods, and in PBEsol on a mesh, in VASP (216 atoms): 7,458 s on 32 vCPUs (AMD EPYC).", "a rough start in PBEsol or PBEsol+U and an HSE06 relaxation of the other state, in VASP (216 atoms): 2,233 s on 32 vCPUs (Intel Xeon)."]}